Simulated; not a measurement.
{"defect": "H in place of O", "place": "1.1 Å from the electrode's outer plane at interface 1", "stack": "amorphous SiO₂ between Mo(110) electrodes with 1.8 more O per nm²", "series": ["H in place of O, in a stack of amorphous SiO₂ between Mo(110) electrodes with 1.8 more O per nm², by its depth", "Impurities in place of O at interface 1, in a stack of amorphous SiO₂ between Mo(110) electrodes with 1.8 more O per nm², by the element", "H in place of O at the interface, for amorphous SiO₂ between electrodes, by the electrode"], "model": "The clean cell has 210 atoms and an area of 112 Å², with sides of 10.3 and 10.9 Å. It repeats the electrode and the oxide with no vacuum, so it's a shorted capacitor with two interfaces, whose outer planes of metal are 19.5 Å apart. The electrode is 5 atomic planes of bcc Mo(110). It has r²SCAN's lattice. The oxide has 2 O atoms beyond its formula for each interface. The learned potential PET-MAD melted the oxide and cooled it over 19 ps to its bulk's density, with springs that kept the electrode whole, the silica fully bonded and the layers from mixing. r²SCAN took the lowest of 2 such stacks, tried 14 local disturbances on it (none of the last round lowered it by over 0.06 eV), and relaxed its atoms and period. It is one model, and a real interface has many structures. A barrier comes from a straight line through the oxide's inner potentials, extended towards the metal, though in a glass they can bend. ", "method": "Plane-wave PAW DFT, with waves that fade out about a cutoff of 510 eV and end at 561, a shifted 2×2×1 k-mesh and 0.2 eV of Gaussian smearing, extrapolated to none. The meta-GGA r²SCAN relaxed all the atoms. The screened hybrid HSE06, the meta-GGA LAK and the GGA PBEsol are single points on its structures. Each functional's last run had a search for lower electronic states, and a free spin unless a note says otherwise. A hybrid gives the oxide the widest gap of these, and is the least suited to the metal. The learned potential PET-MAD relaxed 27 starts at this site. r²SCAN relaxed 3 of the resulting forms. Before r²SCAN's lowest form was chosen, another learned potential relaxed 64 distortions of the best so far, and r²SCAN relaxed 2 of the new forms that it gave. The lattice is the clean stack's. Every formation energy includes r²SCAN's step to a 4×4×1 mesh, which is −0.04 eV. The oxide's band edges are its bulk's in the same functional, lined up by the potential at its inner atoms. A glass's lie in the tails of its bands. The cell is neutral, so any charge on the defect comes from the electrodes, whose Fermi level sets it. Every value is for this cell's 8.9 × 10¹³ defects per cm², with no correction to a lone defect. Inside the oxide that density favours smaller charges, lowers a positive defect's levels and raises a negative one's. No value has vibrations or temperature.", "known_errors": "Against 10 measured barriers for electrons, in stacks with stoichiometric interfaces, HSE06 was 1.34 eV off on average (42% of their size), mostly too low. That failed our check, as it did no better between like cases than predicting no change. Against 8 measured barriers for electrons, in stacks with oxidised interfaces, HSE06 was 0.80 eV off on average (25% of their size), mostly too low. That failed our check, as it did no better between like cases than predicting no change. A defect's shift of the barrier had the measured sign in 9 of 9 cases in HSE06, as a median over sites, though 7 of those medians were under 0.1 eV. No formation energy or size of a shift was checked. Where this model's barriers differ from a real gate's, a defect inside the oxide can take another charge there, and its energy differs by about its charge times that. In r²SCAN, doubling the cell's area (at one k-point) lowered the formation energies of charged defects inside the oxide by 0.07 to 0.21 eV in HfO₂ (four cases, averaging 3.5% of their mean size) and by 0.4 to 0.5 eV in SiO₂ (three, 23%). It moved two in amorphous Al₂O₃ by −0.1 and +0.7 eV, the second of which had rebuilt the small cell's glass, and two at an interface by up to 0.06 eV. A harder search, from other random starts, agreed within 0.02 eV in 22 of 23 sampled cases, and lowered one O vacancy in a glass by 1.4 eV (23%). Both used only PET-MAD. Further starts from another learned potential lowered 5 of 50 cases by over 0.1 eV, by a median of 0.4 eV (19%) and up to 4.8, and the method says whether this case had those. No search annealed, so a lower form can still be missed, above all in a glass.", "notes": ["In r²SCAN the bonding also changed over 5 Å from the defect (Mo7–O154 and Mo11–O122), which is particular to this model, and the bands' shifts include that dipole."], "conventions": "A formation energy exchanges atoms with H₂ molecules and O₂ molecules. Edges and peaks count from the Fermi level, and the near atoms' places from the defect, with z rising through the oxide from interface 1 to 2. The barrier runs from the Fermi level to the oxide's conduction edge. The bands' shift fades towards a far electrode because the two are shorted. The barrier's shift follows that of the bands back to the nearer interface, and a positive one raises the electrode's effective work function. A peak is one in the density of Kohn–Sham states on the oxide's atoms near the defect, between −5 and +2.8 eV, and isn't a charge transition level. An orbital of both spins that lay wholly on those atoms would count as two states.", "the_site_in_the_clean_stack_in_r²SCAN": [{"atom": "O193", "bonds_angstrom": ["Si 1.63", "Mo 2.17", "Mo 2.19"], "bader_charge": -1.5}], "electron_barrier_of_the_clean_interface_eV": {"HSE06": 3.04, "LAK": 2.46, "r²SCAN": 2.7, "PBEsol": 2.35}, "agreement_of_the_functionals": {"formation_energy": "the same sign in all, with a spread of 0.33 eV, or 9% of its mean size", "shift_of_the_barrier": "the same sign in all, with a spread of 0.02 eV, or 13% of its mean size"}, "relaxed_structure": {"r²SCAN": {"bonds_angstrom": {"H211": {"Mo72": 1.93, "Mo76": 1.95, "Mo77": 2.09}}, "new_bonds_between_host_atoms_angstrom": {"Mo7–O154": 2.25, "Mo11–O122": 2.52, "Mo72–Si175": 2.73}, "largest_move_of_a_host_atom_angstrom": {"within 5 Å": 0.38, "beyond": 0.58}, "near_atoms_angstrom": {"H211": [0.0, 0.0, 0.0], "Mo72": [0.78, 1.56, -0.83], "Mo76": [1.01, -1.22, -1.14], "Mo77": [-1.63, -0.64, -1.16], "O117": [-2.74, 0.46, 0.07], "Si175": [1.78, 1.73, 1.7], "Mo73": [-2.08, 2.14, -1.03], "Si161": [-0.32, 3.08, 0.98], "Mo60": [-0.52, 0.48, -3.25], "Mo79": [3.29, 0.88, -1.08], "O110": [-1.92, 2.71, 1.33], "O106": [1.92, 0.66, 3.02], "O190": [0.71, 2.9, 2.26], "Mo66": [-1.45, -3.24, -1.21], "Mo59": [2.12, -0.19, -3.25], "Mo50": [-0.23, -2.24, -3.34], "O185": [-2.67, 0.91, 3.07]}}}, "other_minima_without_the_electronic_search": {"r²SCAN": [{"eV_higher": 0.23, "bonded_to": "three Mo"}, {"eV_higher": 0.4, "bonded_to": "three Mo"}, {"eV_higher": 0.77, "bonded_to": "three Mo"}, {"eV_higher": 1.33, "bonded_to": "one O"}]}, "electrons": {"HSE06": {"oxide_edges_nearest_the_defect_in_the_clean_stack_eV": {"valence": -4.43, "conduction": 3.04}, "those_edges_as_the_layer_of_defects_shifts_them_eV": {"valence": -4.33, "conduction": 3.14}, "peaks_that_it_adds_in_that_gap": [{"eV": -4.04, "state": "filled", "states_on_the_near_atoms": 1.3, "mostly_on": ["O106", "H211"]}, {"eV": -3.29, "state": "filled", "states_on_the_near_atoms": 0.7, "mostly_on": ["Si175", "H211", "O190"]}], "bader_electrons_gained_by_the_electrode": -0.02, "bader_charges": {"H211": -0.46, "Mo72": 0.23, "Mo76": 0.11, "Mo77": 0.44}, "their_changes_from_the_clean_stack": {"Mo72": -0.1, "Mo76": 0.09, "Mo77": 0.14}, "spin_on_the_near_atoms_muB": 0.0, "shift_of_the_oxide's_bands_eV_by_distance_from_that_interface": {"4 Å": 0.1, "7 Å": 0.11, "10 Å": 0.06, "13 Å": 0.02, "16 Å": 0.01}}, "LAK": {"oxide_edges_nearest_the_defect_in_the_clean_stack_eV": {"valence": -3.76, "conduction": 2.46}, "those_edges_as_the_layer_of_defects_shifts_them_eV": {"valence": -3.67, "conduction": 2.55}, "peaks_that_it_adds_in_that_gap": [{"eV": -3.36, "state": "filled", "states_on_the_near_atoms": 1.0, "mostly_on": ["O106", "H211", "Si175"]}], "bader_electrons_gained_by_the_electrode": -0.12, "bader_charges": {"H211": -0.52, "Mo72": 0.33, "Mo76": 0.12, "Mo77": 0.44}, "their_changes_from_the_clean_stack": {"Mo72": -0.04, "Mo76": 0.12, "Mo77": 0.15}, "spin_on_the_near_atoms_muB": 0.0, "shift_of_the_oxide's_bands_eV_by_distance_from_that_interface": {"4 Å": 0.1, "7 Å": 0.1, "10 Å": 0.06, "13 Å": 0.02, "16 Å": 0.0}}, "r²SCAN": {"oxide_edges_nearest_the_defect_in_the_clean_stack_eV": {"valence": -3.66, "conduction": 2.7}, "those_edges_as_the_layer_of_defects_shifts_them_eV": {"valence": -3.57, "conduction": 2.8}, "peaks_that_it_adds_in_that_gap": [{"eV": -3.26, "state": "filled", "states_on_the_near_atoms": 1.0, "mostly_on": ["O106", "H211", "Si175", "O190"]}], "bader_electrons_gained_by_the_electrode": -0.05, "bader_charges": {"H211": -0.47, "Mo72": 0.26, "Mo76": 0.12, "Mo77": 0.44}, "their_changes_from_the_clean_stack": {"Mo72": -0.08, "Mo76": 0.11, "Mo77": 0.14}, "spin_on_the_near_atoms_muB": 0.0, "shift_of_the_oxide's_bands_eV_by_distance_from_that_interface": {"4 Å": 0.09, "7 Å": 0.1, "10 Å": 0.05, "13 Å": 0.02, "16 Å": 0.0}}, "PBEsol": {"oxide_edges_nearest_the_defect_in_the_clean_stack_eV": {"valence": -3.28, "conduction": 2.35}, "those_edges_as_the_layer_of_defects_shifts_them_eV": {"valence": -3.19, "conduction": 2.43}, "peaks_that_it_adds_in_that_gap": [{"eV": -2.89, "state": "filled", "states_on_the_near_atoms": 1.3, "mostly_on": ["O106", "H211", "Si175", "O190"]}], "bader_electrons_gained_by_the_electrode": 0.01, "bader_charges": {"H211": -0.41, "Mo72": 0.2, "Mo76": 0.1, "Mo77": 0.43}, "their_changes_from_the_clean_stack": {"Mo72": -0.11, "Mo76": 0.09, "Mo77": 0.12}, "spin_on_the_near_atoms_muB": 0.0, "shift_of_the_oxide's_bands_eV_by_distance_from_that_interface": {"4 Å": 0.09, "7 Å": 0.09, "10 Å": 0.05, "13 Å": 0.01, "16 Å": 0.0}}}, "run_times": ["search of the defect's forms with the learned potential PET-MAD (210 atoms): 440 s on 16 vCPUs (AMD EPYC).", "relaxation with r²SCAN, 7 runs (210 atoms): 91 to 666 s each on 16 vCPUs (AMD EPYC, Intel Xeon).", "single point with r²SCAN, 4 runs (210 atoms): 262 to 1,854 s each on 16 vCPUs (AMD EPYC, Intel Xeon).", "relaxations with a learned potential, and not DFT (210 atoms): 13 s on one shared H100.", "single point with HSE06, 2 runs (210 atoms): 191 to 209 s each on one H200.", "single point with LAK, 2 runs (210 atoms): 1,260 to 2,592 s each on 16 vCPUs (AMD EPYC, Intel Xeon).", "single point with PBEsol, 2 runs (210 atoms): 340 to 794 s each on 16 vCPUs (AMD EPYC, Intel Xeon)."]}